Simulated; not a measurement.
{"material": "amorphous SiO₂/largely crystalline HfO₂ with an oxide layer of 75% B and 25% Ce", "family": "dipole layers between amorphous silica and largely crystalline hafnia", "design": {"dopant": "B", "codopant": "Ce", "share": 25}, "added_cations_1e14_per_cm2": {"B": 5.44, "Ce": 1.81}, "method": "Learned potentials made this structure. NEP89 quenched the two films, and PET-MAD relaxed them, and then, with every mass set to 25 u, melted the middle of the stack at 5000 K, held it at 3200 K for 4.5 ps, cooled it to 1400 K in 9 ps and then to 100 K, and relaxed it. r²SCAN at 500 eV (PAW, Γ point, dipole correction) then relaxed it for up to 12 steps, towards 0.12 eV/Å. Atoms tagged 0 stayed where the potentials put them, and those tagged 2 moved as one body. The undoped stacks' and crystalline oxides' values were calculated beforehand in the DFT code, with the same PAW files. A threshold shift is the vacuum step of a blank, which is the same stack with a layer of HfO₂, less this stack's.", "check_against_measurements": "This method missed its check: for six elements, differences between mean shifts were 0.32 V off, where 0.25 was allowed and predicting no change gives 0.44. That supports a large change's direction, and not its size. The other quantities are unchecked. No measured shift was compared for B. No measured shift was compared for Ce.", "limits": "There is no silicon channel, gate metal or fixed charge, and the layer was put at the interface by hand. The potentials have no explicit long-range electrostatics. PET-MAD's energies favour large dipoles more than r²SCAN's do, so it probably exaggerates differences between layers. The slab's free faces can set its gap. The melt's height is fixed by an assumed volume for each oxide, which the added thickness mostly repeats.", "note": "This is one small glass. Its step scatters from glass to glass by 0.6 to 1.2 V, depending on the layer, so only the mean of many is a prediction. A state's shares are as the DFT code divides it among the atoms, and another division would give other shares.", "zero_of_the_shifts": "The blank only adds HfO₂ to HfO₂, which should shift nothing, yet its vacuum step lies 0.26 ± 0.05 V from that of the stack with no layer, for an unknown cause. So the zero of these shifts is unsure by about that much, and those from the blank were mostly more negative than the measured ones.", "threshold_shift_of_all_cells_V": {"mean": -0.508, "standard_error": 0.073, "cells": 122, "mean_from_the_stack_with_no_layer": -0.241}, "r2SCAN": {"vacuum_step_hafnia_less_silica_eV": -1.104, "slab_gap_eV": 1.772, "highest_filled_state_shares": {"O": 0.92, "Si": 0.0, "Hf": 0.03, "Ce": 0.04, "B": 0.0}, "lowest_empty_state_shares": {"O": 0.04, "Si": 0.0, "Hf": 0.0, "Ce": 0.96, "B": 0.0}, "threshold_shift_V": 0.002, "largest_force_left_eV_per_angstrom": 0.088, "dopants": {"B": {"effective_coordination_number": 2.95, "oxygen_bond_angstrom": 1.365, "share_of_its_oxygens_on_Si": 0.14, "share_of_its_oxygens_on_Hf": 0.36}, "Ce": {"effective_coordination_number": 4.96, "oxygen_bond_angstrom": 2.24, "share_of_its_oxygens_on_Si": 0.18, "share_of_its_oxygens_on_Hf": 0.45}}, "Si_O_Si_bridges": 46, "oxygens_on_one_Si": 4, "O_O_bonds": 0}, "structure_from_the_learned_potentials": {"cell_angstrom": [10.5, 10.5, 29.0], "elements": "O Si O Si O O Si Si O Si O Si O O O O Si O O O O Si Si O O O Si O O O O O Si O O O O Si O O O O Si O O Si Si Si O O O Si O O Si O O O O O O Si Si O O O O O Si Si Si Si O O O O O Hf O Hf O Hf O O O O Hf O O O Hf O O O Hf Hf O O O O O Hf O O O Hf O O O O O Hf Hf Hf Hf Hf Hf O O Hf O O O O Hf Hf O Hf O O Hf O Hf O O O O Hf Hf Hf O O O O O O O O O O Ce B O B B B B O O B Ce O O O O", "tags": "110001111000001110101000011001101010100010010100000011001001111111111100121211121111221212211211111221221222122112122122212212122222111122121211111111111111111111111", "positions_angstrom": [[1.517, 2.141, 14.64], [6.933, 2.274, 11.254], [5.775, 4.204, 5.608], [0.482, 7.724, 6.251], [7.397, 4.171, 7.618], [2.779, 4.054, 10.158], [5.432, 10.42, 10.928], [3.101, 9.437, 12.442], [6.712, 3.61, 12.068], [7.151, 4.893, 6.171], [1.87, 5.605, 8.486], [2.647, 4.184, 8.497], [4.549, 8.046, 6.509], [10.038, 4.964, 7.482], [6.947, 2.609, 9.68], [6.086, 5.907, 11.119], [5.964, 6.982, 9.939], [0.224, 9.252, 5.707], [7.448, 7.674, 9.807], [6.677, 8.81, 7.622], [5.666, 1.356, 11.586], [1.114, 0.074, 6.159], [10.056, 5.0, 5.851], [2.691, 8.866, 8.412], [0.391, 0.531, 7.528], [0.794, 4.816, 11.931], [2.365, 4.407, 11.736], [0.072, 7.45, 7.827], [1.223, 1.496, 5.378], [10.092, 5.968, 9.944], [0.356, 1.705, 12.26], [8.544, 4.627, 5.347], [3.478, 9.003, 9.793], [0.797, 4.043, 5.371], [2.652, 2.983, 12.458], [3.434, 2.932, 5.662], [6.794, 10.066, 10.07], [5.918, 7.465, 7.14], [4.088, 4.281, 7.761], [10.306, 6.548, 5.369], [7.218, 8.475, 18.082], [8.363, 1.619, 7.712], [0.286, 5.98, 8.507], [9.628, 3.44, 10.574], [2.669, 10.062, 6.213], [7.016, 5.16, 12.221], [9.507, 0.617, 8.335], [7.537, 9.067, 8.968], [5.611, 6.534, 8.432], [2.092, 7.518, 6.199], [8.942, 9.605, 8.44], [4.738, 3.371, 6.565], [8.293, 1.554, 11.748], [9.987, 1.029, 9.819], [7.131, 2.637, 8.102], [1.788, 3.089, 7.624], [8.62, 5.405, 12.037], [5.706, 2.26, 7.335], [6.842, 6.506, 6.203], [4.317, 6.604, 14.715], [4.664, 7.939, 10.176], [9.74, 1.913, 11.129], [2.906, 6.638, 13.908], [6.537, 5.427, 13.762], [3.067, 5.634, 12.574], [2.432, 8.99, 11.021], [4.754, 9.583, 12.217], [4.246, 10.44, 9.811], [1.759, 1.775, 13.07], [9.894, 4.921, 11.155], [1.808, 2.898, 5.987], [3.081, 8.616, 6.847], [6.807, 9.98, 14.314], [2.057, 9.044, 23.649], [7.38, 0.433, 17.948], [5.558, 9.041, 23.645], [5.465, 9.728, 16.164], [0.403, 6.9, 19.494], [7.449, 7.828, 12.732], [3.808, 2.644, 23.211], [2.022, 0.256, 20.041], [3.77, 1.521, 19.581], [3.684, 0.298, 18.039], [0.775, 8.054, 17.773], [3.81, 4.114, 21.82], [7.31, 4.112, 21.829], [5.691, 4.452, 18.176], [2.066, 6.6, 23.594], [2.033, 5.494, 19.934], [0.307, 4.116, 21.833], [7.307, 2.639, 23.216], [2.102, 8.056, 19.92], [5.572, 0.281, 19.944], [9.057, 6.6, 23.601], [3.8, 6.844, 19.5], [0.255, 1.626, 19.475], [0.386, 5.579, 17.903], [3.786, 8.263, 17.992], [9.196, 8.086, 19.53], [2.061, 3.792, 23.641], [7.312, 1.387, 21.63], [5.481, 9.513, 18.248], [3.816, 6.642, 21.635], [0.3, 1.39, 21.635], [5.283, 2.779, 19.229], [5.56, 5.231, 22.117], [0.305, 9.362, 21.835], [7.31, 6.64, 21.638], [9.066, 2.793, 19.795], [3.806, 9.362, 21.828], [9.056, 3.791, 23.649], [9.129, 4.288, 18.259], [1.941, 4.246, 18.094], [3.809, 7.893, 23.222], [2.093, 9.446, 18.43], [0.307, 7.895, 23.229], [9.058, 5.232, 22.125], [5.501, 8.018, 19.798], [5.559, 1.348, 23.581], [7.308, 7.892, 23.225], [3.806, 1.387, 21.629], [9.036, 0.299, 19.949], [7.31, 9.359, 21.831], [5.559, 6.598, 23.595], [8.973, 9.603, 18.105], [0.306, 2.644, 23.219], [2.184, 2.759, 19.442], [5.559, 10.476, 22.112], [0.31, 6.642, 21.643], [9.056, 9.043, 23.653], [2.056, 10.479, 22.118], [5.555, 3.79, 23.642], [7.337, 7.093, 19.561], [9.823, 7.761, 13.573], [5.234, 3.53, 14.508], [9.08, 5.549, 19.904], [2.056, 1.352, 23.586], [9.056, 10.479, 22.119], [7.338, 1.713, 19.451], [2.061, 5.232, 22.119], [0.191, 3.057, 17.943], [9.054, 1.349, 23.592], [3.779, 1.784, 15.114], [5.649, 5.484, 19.93], [9.388, 8.889, 16.266], [0.356, 0.166, 18.073], [1.61, 6.402, 14.849], [2.584, 3.311, 16.465], [8.815, 5.262, 16.334], [7.221, 5.872, 17.938], [5.949, 8.004, 14.518], [6.146, 0.096, 15.317], [2.488, 0.339, 12.916], [5.045, 2.265, 15.021], [2.606, 2.446, 15.435], [7.507, 5.836, 16.419], [6.018, 4.597, 14.758], [7.384, 7.067, 15.743], [7.382, 3.259, 18.029], [8.656, 7.824, 13.116], [10.277, 7.135, 15.806], [6.097, 1.482, 15.364], [3.812, 5.289, 18.04], [6.343, 4.888, 16.066], [2.87, 8.246, 13.479]]}, "structure_after_r2SCAN": {"cell_angstrom": [10.5, 10.5, 29.0], "elements": "O Si O Si O O Si Si O Si O Si O O O O Si O O O O Si Si O O O Si O O O O O Si O O O O Si O O O O Si O O Si Si Si O O O Si O O Si O O O O O O Si Si O O O O O Si Si Si Si O O O O O Hf O Hf O Hf O O O O Hf O O O Hf O O O Hf Hf O O O O O Hf O O O Hf O O O O O Hf Hf Hf Hf Hf Hf O O Hf O O O O Hf Hf O Hf O O Hf O Hf O O O O Hf Hf Hf O O O O O O O O O O Ce B O B B B B O O B Ce O O O O", "tags": "110001111000001110101000011001101010100010010100000011001001111111111100121211121111221212211211111221221222122112122122212212122222111122121211111111111111111111111", "positions_angstrom": [[1.684, 2.207, 14.637], [6.967, 2.28, 11.264], [5.775, 4.204, 5.608], [0.482, 7.724, 6.251], [7.397, 4.171, 7.618], [2.819, 4.051, 10.138], [5.454, 10.426, 10.936], [3.109, 9.432, 12.432], [6.73, 3.624, 12.073], [7.151, 4.893, 6.171], [1.87, 5.605, 8.486], [2.647, 4.184, 8.497], [4.549, 8.046, 6.509], [10.038, 4.964, 7.482], [6.968, 2.615, 9.686], [6.149, 5.919, 11.099], [5.977, 6.992, 9.926], [0.224, 9.252, 5.707], [7.461, 7.668, 9.782], [6.677, 8.81, 7.622], [5.705, 1.355, 11.6], [1.114, 0.074, 6.159], [10.056, 5.0, 5.851], [2.691, 8.866, 8.412], [0.391, 0.531, 7.528], [0.893, 4.847, 11.94], [2.455, 4.414, 11.717], [0.072, 7.45, 7.827], [1.223, 1.496, 5.378], [10.129, 5.974, 9.952], [0.415, 1.698, 12.275], [8.544, 4.627, 5.347], [3.494, 9.018, 9.783], [0.797, 4.043, 5.371], [2.72, 2.975, 12.411], [3.434, 2.932, 5.662], [6.805, 10.062, 10.073], [5.918, 7.465, 7.14], [4.088, 4.281, 7.761], [10.306, 6.548, 5.369], [7.625, 8.784, 17.87], [8.363, 1.619, 7.712], [0.286, 5.98, 8.507], [9.77, 3.426, 10.553], [2.669, 10.062, 6.213], [7.11, 5.163, 12.158], [9.507, 0.617, 8.335], [7.537, 9.067, 8.968], [5.611, 6.534, 8.432], [2.092, 7.518, 6.199], [8.942, 9.605, 8.44], [4.738, 3.371, 6.565], [8.345, 1.602, 11.753], [9.999, 1.002, 9.826], [7.131, 2.637, 8.102], [1.788, 3.089, 7.624], [8.709, 5.361, 11.998], [5.706, 2.26, 7.335], [6.842, 6.506, 6.203], [4.6, 6.802, 14.48], [4.672, 7.939, 10.174], [9.803, 1.905, 11.132], [3.122, 6.655, 13.83], [6.745, 5.575, 13.678], [3.221, 5.63, 12.506], [2.444, 9.03, 11.0], [4.771, 9.564, 12.21], [4.274, 10.449, 9.811], [1.832, 1.788, 13.066], [10.002, 4.906, 11.147], [1.808, 2.898, 5.987], [3.081, 8.616, 6.847], [6.98, 10.206, 13.951], [2.475, 9.402, 23.436], [7.769, 0.758, 17.728], [5.976, 9.4, 23.432], [5.89, 9.962, 15.952], [0.834, 7.224, 19.278], [7.797, 7.974, 12.599], [4.226, 3.002, 22.998], [2.437, 0.588, 19.815], [4.169, 1.834, 19.37], [4.11, 0.605, 17.821], [1.286, 8.292, 17.51], [4.228, 4.472, 21.607], [7.728, 4.471, 21.616], [6.079, 4.756, 18.03], [2.484, 6.959, 23.38], [2.443, 5.832, 19.707], [0.725, 4.475, 21.619], [7.725, 2.998, 23.002], [2.52, 8.403, 19.709], [5.986, 0.607, 19.735], [9.475, 6.958, 23.387], [4.21, 7.166, 19.281], [0.671, 1.929, 19.259], [0.735, 5.868, 17.714], [4.211, 8.554, 17.764], [9.637, 8.406, 19.254], [2.479, 4.151, 23.428], [7.73, 1.746, 21.416], [5.889, 9.824, 18.053], [4.234, 7.0, 21.422], [0.718, 1.749, 21.421], [5.681, 3.096, 19.068], [5.978, 5.589, 21.904], [0.723, 9.72, 21.622], [7.729, 6.998, 21.425], [9.478, 3.102, 19.61], [4.224, 9.72, 21.615], [9.474, 4.149, 23.436], [9.522, 4.578, 18.109], [2.331, 4.554, 17.85], [4.227, 8.251, 23.008], [2.511, 9.75, 18.193], [0.725, 8.254, 23.015], [9.476, 5.59, 21.912], [5.91, 8.352, 19.585], [5.977, 1.706, 23.368], [7.726, 8.25, 23.012], [4.225, 1.745, 21.416], [9.439, 0.621, 19.723], [7.728, 9.718, 21.618], [5.977, 6.956, 23.381], [9.355, 9.936, 17.871], [0.724, 3.002, 23.006], [2.608, 3.092, 19.205], [5.977, 10.834, 21.899], [0.728, 7.001, 21.43], [9.474, 9.402, 23.44], [2.474, 10.838, 21.905], [5.973, 4.148, 23.428], [7.76, 7.418, 19.35], [10.174, 7.702, 13.384], [5.366, 3.807, 14.559], [9.484, 5.886, 19.722], [2.474, 1.71, 23.372], [9.474, 10.838, 21.906], [7.734, 2.024, 19.252], [2.479, 5.591, 21.906], [0.588, 3.352, 17.754], [9.472, 1.707, 23.379], [4.002, 1.927, 14.894], [6.055, 5.836, 19.735], [9.802, 9.133, 16.08], [0.763, 0.447, 17.864], [1.941, 6.302, 14.876], [2.922, 3.504, 16.275], [9.176, 5.458, 16.144], [7.651, 6.166, 17.76], [6.286, 8.192, 14.369], [6.423, 0.331, 15.011], [2.533, 0.336, 12.939], [5.248, 2.474, 14.858], [2.848, 2.581, 15.298], [7.896, 6.071, 16.248], [6.23, 4.826, 14.714], [7.796, 7.283, 15.541], [7.772, 3.566, 17.873], [9.004, 7.848, 12.952], [10.638, 7.312, 15.674], [6.347, 1.712, 15.07], [4.213, 5.579, 17.835], [6.674, 5.156, 15.966], [2.805, 8.229, 13.427]]}, "run_times": ["melt and quench of 2 cells with the learned potential PET-MAD, 64 runs (165 atoms): 2,127 to 4,550 s each on 4 vCPUs (AMD EPYC, Intel Xeon).", "r²SCAN relaxation, 126 runs (165 atoms): 375 to 9,217 s each on 16 vCPUs (AMD EPYC, Intel Xeon).", "HSE06 single point, 3 runs (165 atoms): 893 to 955 s each on 16 vCPUs (Intel Xeon).", "r²SCAN relaxation, with no result as it passed its time limit: 21,604 s on 16 vCPUs (Intel Xeon)."]}